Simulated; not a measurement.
{"step": "SiHOCH(CH2N(CH3)2)(CH3)* → SiOCH(CH2N(CH3)2)(CH3)* + H*", "face": "Cu(111)", "about": "Part of a network of reactions for the thermal atomic layer deposition of Cu on itself. The slab was cut from the crystal at rev-vdW-DF2's lattice (a = 3.608 Å), and is 6.2 Å thick, with its lowest 50% of atoms held. In rev-vdW-DF2's tests of this slab with Cl, CO and an adatom, a finer k-mesh than the energies' moved an energy of adsorption by up to 0.02 eV (1.4%), a wider cell (where the site was the same) by 0.03 eV (2.2%), and more held layers by 0.04 eV (3.0%), where the percentages are of those energies' mean size.", "method": "Plane-wave PAW DFT in our DFT code. rev-vdW-DF2 made the structures and vibrations, from starts that learned potentials proposed, and r²SCAN+rVV10, optB88-vdW and RPBE are single points on those structures. optB88-vdW is close kin to rev-vdW-DF2, so their agreement shows little, and RPBE has no dispersion, so it binds large fragments too weakly. A star marks what is adsorbed. Each fragment is alone in its cell on a clean face, where a film that grows is crowded and rough. Energies are electronic, with no zero-point energy unless they say so. The slab is Cu64, with its lowest 32 atoms held, in a cell of 0.90 nm² by 25 Å, with a dipole correction. Its k-mesh is 2×2 shifted for structures and 4×4 shifted for energies, which are extrapolated from a Gaussian smearing of 0.2 eV. Each energy had a search for lower electronic states. rev-vdW-DF2's also tested for a magnet, and the other methods have spin only where it found one. Wavenumbers are with the slab held still, so by the reduced mass the stretch of a bond to one of its atoms is too low, by up to about half where that atom is much the lighter. Reactants and products are each at their lowest found, and apart, from runs that aren't among those timed here. Atoms count as bonded within 1.22 times the sum of their covalent radii plus 0.1 Å, and hollows of different stacking aren't told apart.", "search": "The learned potential PET-MAD began 18 scans and 40 guesses with the bonds half made, and refined the lowest, which it also tried at 24 other places. Another learned potential climbed from 32 copies of the lowest tops. DFT tried 3 of the lowest paths, and a lower one may exist. Moves between sites and conformers are taken to be faster than the step. One calculator jumped between all these structures, which is the likely cause of any warning on its trajectory's energy.", "known_errors": ["Against 15 barriers of small molecules on Ru, Rh, Ir and NiAl, derived from measurements (three are those of functionals that match molecular beams, one of them RPBE), the mean absolute error was 0.41 eV (46% of the mean size) in rev-vdW-DF2, 0.50 (55%) in r²SCAN+rVV10, 0.35 (39%) in optB88-vdW and 0.16 (18%) in RPBE. On average rev-vdW-DF2 put the 7 from the gas 0.56 eV (77%) too low, the 5 splittings on the surface 0.29 eV (31%) too low and the 3 recombinations 0.28 eV (22%) too high. In rev-vdW-DF2, 29 differences between them of over 0.2 eV (0.87 on average) were 58% off, and 86% had the right sign. So rev-vdW-DF2 missed our pass mark (0.2 eV and 25%, with differences under 50% off and 85% right in sign). RPBE met it. Trends between faces are barely tested. No measured case had a halogen, a precursor or a large ligand, or was on Mo or a silicide.", "A random 162 steps were searched again on PET-MAD alone, about three times as hard and from another seed. In rev-vdW-DF2 its top was over 0.1 eV lower (about 14% of a typical barrier) in 24, and that much higher in 11. Only 10 of the lower ones were converged saddles that lead to the products, and those were at most 0.5 eV lower.", "As a test of the program alone, VASP made r²SCAN+rVV10 single points on the same structures for 1099 steps of smaller fragments without spin. Its barriers differed from our DFT code's by a mean 0.004 eV (0.6% of their mean size), and by at most 0.03."], "outcome": "The top is a saddle that was converged on DFT's forces, with a negative curvature along its mode. DFT relaxations from its two sides gave the structures before and after it. Those could stop at 0.05 eV/Å, so either may be a shelf and no true minimum.", "top_above_the_reactants_eV": {"rev-vdW-DF2": 0.54, "r²SCAN+rVV10": 0.47, "optB88-vdW": 0.62, "RPBE": 0.46, "range": "0.16 eV, 31% of their mean size (0.15 eV without RPBE)"}, "reaction_energy_eV": {"rev-vdW-DF2": 0.16, "r²SCAN+rVV10": 0.05, "optB88-vdW": 0.23, "RPBE": 0.09, "range": "0.18 eV, 136% of their mean size (0.18 eV without RPBE)", "signs": "agree"}, "rates": {"about": "By transition-state theory, at kT/h over the highest in free energy of the top and the two sides, with no tunnelling, diffusion or count of equivalent paths. Where two fragments meet, a constant is per site, and is to be multiplied by both coverages. The adsorbate's atoms vibrate harmonically on a rigid slab, with imaginary modes and those under 50 cm⁻¹ raised to that, which understates the entropy of what is loosely bound.", "°C": [200, 300, 400], "forward": {"rev-vdW-DF2_zero_point_change_to_the_top_eV": -0.06, "rev-vdW-DF2_prefactor_over_the_top_at_300_°C_per_s": "8.0e+12", "log10_rate_constant_per_s": {"rev-vdW-DF2": [7.7, 8.7, 9.3], "r²SCAN+rVV10": [8.5, 9.3, 9.9], "optB88-vdW": [6.9, 8.0, 8.8], "RPBE": [8.6, 9.4, 10.0], "range": [1.7, 1.4, 1.2], "range_without_RPBE": [1.6, 1.3, 1.1]}}, "backward": {"rev-vdW-DF2_zero_point_change_to_the_top_eV": -0.05, "rev-vdW-DF2_prefactor_over_the_top_at_300_°C_per_s": "1.3e+13", "log10_rate_constant_per_s": {"rev-vdW-DF2": [9.4, 10.1, 10.6], "r²SCAN+rVV10": [9.1, 9.8, 10.4], "optB88-vdW": [9.4, 10.1, 10.6], "RPBE": [9.6, 10.3, 10.7], "range": [0.5, 0.5, 0.3], "range_without_RPBE": [0.3, 0.3, 0.2]}}}, "in_rev-vdW-DF2": {"apart": {"SiHOCH(CH2N(CH3)2)(CH3)*": "Si to 3 Cu", "SiOCH(CH2N(CH3)2)(CH3)*": "Si to 3 Cu", "H*": "H to 3 Cu"}, "along_the_path": {"before": {"eV_against_the_top_on_the_structures_mesh": -0.16, "parting_Si20–H21_Å": 1.61, "bonded": "Si to 3 Cu; H to 1 Cu"}, "top": {"eV_against_the_top_on_the_structures_mesh": 0.0, "parting_Si20–H21_Å": 1.82, "bonded": "Si to 3 Cu; H to 1 Cu"}, "after": {"eV_against_the_top_on_the_structures_mesh": -0.3, "parting_Si20–H21_Å": 3.44, "bonded": "Si to 4 Cu; H to 3 Cu"}}, "at_the_top": {"bonds_to_the_slab_Å": {"Si20–Cu(s)": [2.25, 2.29, 2.31], "H21–Cu(s)": [1.66]}, "own_bonds_Å": {"C1–C5": 1.52, "C5–C7": 1.54, "C7–N10": 1.48, "N10–C11": 1.47, "N10–C15": 1.47, "C5–O19": 1.45, "O19–Si20": 1.65, "Si20–H21": 1.82}, "bader_charge_e": 0.12, "bader_charges_e": {"C1": 0.04, "C5": 0.46, "C7": 0.31, "N10": -0.93, "C11": 0.3, "C15": 0.3, "O19": -1.34, "Si20": 1.27}, "work_function_eV": {"clean": 5.02, "with_it": 3.89}, "d_band_centre_of_the_bonded_atoms_when_clean_eV": -2.44, "largest_move_of_a_slab_atom_Å": 0.3, "wavenumbers_cm-1": "294i 46 53 70 87 102 137 167 188 208 228 241 272 298 313 330 360 403 443 469 496 604 757 828 885 902 947 998 1015 1023 1074 1091 1112 1152 1158 1225 1253 1303 1305 1334 1356 1366 1384 1407 1417 1425 1433 1434 1442 1443 1450 2838 2856 2858 2863 2951 2956 2971 2972 2995 3018 3020 3029", "structure_Å": "C1 0.00 0.00 4.69; H2 0.90 -0.58 4.94; H3 -0.23 0.67 5.53; H4 -0.84 -0.70 4.56; C5 0.21 0.80 3.42; H6 0.38 0.12 2.56; C7 1.38 1.80 3.48; H8 1.65 1.98 4.54; H9 1.06 2.76 3.05; N10 2.60 1.38 2.74; C11 3.08 0.07 3.19; H12 3.29 0.07 4.28; H13 2.36 -0.72 2.95; H14 4.02 -0.16 2.65; C15 3.64 2.39 3.01; H16 4.57 2.12 2.48; H17 3.31 3.38 2.66; H18 3.86 2.45 4.10; O19 -1.02 1.53 3.17; Si20 -1.49 1.88 1.62; H21 -2.61 0.46 1.36; Cu(s) -3.04 1.35 0.03; Cu(s) -0.18 1.36 -0.12; Cu(s) -1.62 3.60 0.09"}}, "run_times": ["a search for a fragment's poses with the learned potential PET-MAD (85 atoms): 711 s on 16 vCPUs (Intel Xeon).", "a search for a step's saddles with the learned potential PET-MAD (85 atoms): 1,274 s on 16 vCPUs (AMD EPYC).", "rev-vdW-DF2 search for a saddle and its ends in our DFT code, with the learned potential PET-MAD choosing the steps (85 atoms): 1,569 s on 16 vCPUs (Intel Xeon).", "rev-vdW-DF2 relaxation of a slab in our DFT code (64 atoms): 33 s on 16 vCPUs (AMD EPYC).", "rev-vdW-DF2 single point on a slab in our DFT code, with a search for lower electronic states, 3 runs (64 to 85 atoms): 22 to 426 s each on 16 vCPUs (AMD EPYC, Intel Xeon).", "r²SCAN+rVV10 single point on a slab in our DFT code, with a search for lower electronic states, 2 runs (64 to 85 atoms): 210 to 487 s each on 16 vCPUs (AMD EPYC, Intel Xeon).", "optB88-vdW single point on a slab in our DFT code, with a search for lower electronic states, 2 runs (64 to 85 atoms): 72 to 73 s each on 16 vCPUs (AMD EPYC, Intel Xeon).", "RPBE single point on a slab in our DFT code, with a search for lower electronic states, 2 runs (64 to 85 atoms): 50 to 121 s each on 16 vCPUs (AMD EPYC, Intel Xeon).", "searches for saddles and their ends with a learned potential, and not DFT (85 atoms): 27 s on one shared H100.", "rev-vdW-DF2 force constants of an adsorbate by finite differences in our DFT code, 4 runs (85 atoms): 415 to 1,293 s each on 16 vCPUs (AMD EPYC, Intel Xeon)."]}